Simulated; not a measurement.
{"formula": "Li6Te2S", "space_group": "I4/mmm", "property": "relaxed structure and formation energy", "method": {"name": "r²SCAN", "program": "dft", "known_error": "On compounds other than oxides and halides in our tests, it missed measured formation enthalpies by 0.06 eV per atom and volumes by 1.6% on average. Its competing phases and elements may have used any of our builds. Put on one zero, their energies agreed within 0.13 meV per atom in nine of ten, but about one magnetic run in fifty ended in another state."}, "notes": ["A learned potential took the relaxation's first steps, and DFT finished it. No distortion of lower symmetry was looked for, except any that an order of spins or orbitals brings, so the crystal may be unstable against one.", "The values with spin–orbit coupling rest on a further run, with no atom moved. All the others leave it out.", "The hull is built from a list of measured and predicted phases of these elements, in the same method. Most of those were relaxed by a learned potential and then loosely by DFT, which in a few left the potential's cell as it was.", "A label such as Li1 counts that element's sites, in the structure's order.", "The formation energy is relative to bcc Li, trigonal Te and orthorhombic S₈.", "Our list of phases has no other structure of this formula, so none was compared.", "The gap in r²SCAN is typically 20 to 30% too narrow, by our tests.", "With spin–orbit coupling a gap in r²SCAN is usually too narrow, so it needn't be nearer the real one than the gap without."], "structure": {"cell": {"a": 4.395, "c": 18.944}, "sites": [["Li", "4d", 0, 0.5, 0.25], ["Li", "8g", 0, 0.5, 0.0736], ["Te", "4e", 0, 0, 0.3384], ["S", "2a", 0, 0, 0]], "relaxed_in": "r²SCAN", "before_relaxation": {"source": "a calculated one from the Alexandria database", "space_group": "I4/mmm", "cell": {"a": 4.406, "c": 19.037}, "sites": [["Li", "4d", 0, 0.5, 0.25], ["Li", "8g", 0, 0.5, 0.0735], ["Te", "4e", 0, 0, 0.3383], ["S", "2a", 0, 0, 0]]}}, "values": {"formation_energy_eV_per_atom": -1.262, "energy_above_hull_meV_per_atom": 39, "cohesive_energy_eV_per_atom": 3.15, "band_gap_eV": 2.96, "gap_is_direct": false, "least_direct_gap_eV": 3.17, "density_g_per_cm3": 2.99, "volume_Å3_per_atom": 20.33, "magnetic_order": "none", "formation_energy_with_spin_orbit_eV_per_atom": -1.257, "band_gap_with_spin_orbit_eV": 2.72, "least_direct_gap_with_spin_orbit_eV": 2.94, "dimensions_of_bonding": 3, "is_polar": false, "nearest_neighbours_Å": {"Li–S": 2.6, "Li–Te": 2.76}, "neighbours": {"Li1": "4 Te at 2.76 Å [LiTe₄ tetrahedron, angles 105 to 112°]", "Li2": "2 S at 2.60 Å and 2 Te at 2.76 Å [LiS₂Te₂ tetrahedron, angles 106 to 115°]", "Te": "8 Li at 2.76 Å [TeLi₈ cube]", "S": "8 Li at 2.60 Å [SLi₈ cube]"}, "shortest_distances_of_other_pairs_Å": {"Li–Li": 2.79}, "lowest_mixture_of_other_formulas": [{"formula": "Li2Te", "space_group": "Fm-3m", "share_of_atoms": 0.667, "formation_energy_eV_per_atom": -1.196, "structure_is_from": "the Materials Project"}, {"formula": "Li2S", "space_group": "Fm-3m", "share_of_atoms": 0.333, "formation_energy_eV_per_atom": -1.511, "structure_is_from": "the Materials Project"}], "energy_above_that_mixture_meV_per_atom": 39}, "notes_on_the_results": {"notes": ["Through its 4 Te, Li1 shares edges with 6 Li, and corners with 16 Li (Li–Te–Li 105 to 180°). Through its 2 Te and 2 S, Li2 shares edges with 6 Li, and corners with 16 Li (Li–S/Te–Li 106 to 180°).", "The relaxed crystal is itself among the listed phases, one from Alexandria.", "No moments survive from a start with parallel spins.", "The band gap is indirect, from Γ to the zone-boundary point k = (0.5, 0.5, 0). The least direct gap lies at Γ. Here k is in the reciprocal axes of the conventional cell."]}, "run_times": {"relaxation_and_ground_state": ["The learned potential PET-MAD, first guess at the structure, which DFT may not use (9 atoms): 14 s on 4 vCPUs (AMD EPYC).", "r²SCAN single point, 3 runs (9 atoms): from 4 s (75 k-points) to 22 s (64 k-points, spin-polarised) on 4 vCPUs (Intel Xeon), summing to 34 s.", "r²SCAN relaxation (9 atoms, 64 k-points, 4 steps): 8 s on 4 vCPUs (Intel Xeon).", "r²SCAN single point with band energies, 4 runs (9 atoms, 64 k-points): from 5 s (bands at 15 k-points) to 8 s (bands at 55 k-points) on 4 vCPUs (Intel Xeon), summing to 25 s.", "r²SCAN+SOC single point with band energies (9 atoms, 75 k-points, bands at 9 k-points): 8 s on 4 vCPUs (Intel Xeon).", "r²SCAN+SOC single point with band energies (9 atoms, 75 k-points, with a search for the band edges over many further k-points): 7 s on 16 vCPUs (Intel Xeon).", "Together these used 7.8 vCPU-minutes."]}}